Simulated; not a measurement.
{"formula": "C10H11ClO2", "space_group": "P-1", "property": "spin–orbit splittings at the band edges", "method": {"name": "r²SCAN with spin–orbit coupling", "program": "dft", "known_error": "In our tests on 11 semiconductors with no atom heavier than tellurium, r²SCAN's split-off energies were typically 5% under the measured ones (in Carrier and Wei, arXiv:cond-mat/0403409), while its gaps are usually too narrow, and its spin splittings have had only one test against measurement (Sakano et al., arXiv:1205.3005)."}, "notes": ["The bands, and so the gap, were made self-consistent with spin–orbit coupling, with no atom moved.", "The crystal has an inversion, which with time reversal keeps every level twofold, so no band's spins are split.", "Coordinates of k are in the reciprocal axes of the conventional cell.", "The remaining notes are on the crystal's structure and ground state.", "In a crystal of molecules, the gap in r²SCAN+rVV10 was typically 35 to 45% narrower than by G₀W₀ in our tests."], "values": {"r²SCAN_gap_without_the_coupling_eV": 3.23, "r²SCAN_gap_with_the_coupling_eV": 3.23, "valence_top_at": "near k = (0.08, −0.42, 0)", "conduction_bottom_at": "near k = (−0.04, 0.21, 0.08)", "valence_spin_splitting_meV": 0, "valence_spin_splitting_coefficient_α_eV_Å": 0, "conduction_spin_splitting_meV": 0, "conduction_spin_splitting_coefficient_α_eV_Å": 0}, "structure": {"cell": {"a": 7.472, "b": 7.736, "c": 8.67, "alpha": 109.2, "beta": 104.64, "gamma": 100.01}, "sites": [["C", "2i", 0.0007, 0.2263, 0.472], ["C", "2i", 0.0199, 0.7746, 0.8098], ["C", "2i", 0.0954, 0.8494, 0.7056], ["C", "2i", 0.1511, 0.3743, 0.265], ["C", "2i", 0.1711, 0.376, 0.5489], ["C", "2i", 0.2089, 0.3908, 0.8585], ["C", "2i", 0.2432, 0.4483, 0.4412], ["C", "2i", 0.2867, 0.9716, 0.0608], ["C", "2i", 0.2759, 0.466, 0.7375], ["C", "2i", 0.3598, 0.012, 0.2503], ["H", "2i", 0.0623, 0.8317, 0.4496], ["H", "2i", 0.1385, 0.4893, 0.9256], ["H", "2i", 0.2078, 0.4309, 0.183], ["H", "2i", 0.2277, 0.964, 0.76], ["H", "2i", 0.1084, 0.2487, 0.7965], ["H", "2i", 0.2521, 0.0404, 0.3122], ["H", "2i", 0.2773, 0.1055, 0.0462], ["H", "2i", 0.3355, 0.3933, 0.9566], ["H", "2i", 0.3737, 0.5656, 0.4996], ["H", "2i", 0.3835, 0.9124, -0.0034], ["H", "2i", 0.488, 0.1334, 0.3136], ["O", "2i", 0.1012, 0.8353, 0.9833], ["O", "2i", 0.4176, 0.6056, 0.7972], ["Cl", "2i", 0.4288, 0.813, 0.2874]], "relaxed_in": "r²SCAN+rVV10", "starting_structure": "a measured one from the Crystallography Open Database"}, "ground_state": {"method": "r²SCAN+rVV10", "program": "dft", "energy_above_hull_meV_per_atom": 192, "magnetic_order": "none"}, "notes_on_the_results": {"notes": ["Without the coupling, neither edge is a threefold level that lies clear of the other bands, so no split-off energy is given.", "The remaining notes are on the crystal's structure and ground state.", "Its volume ends 10% smaller than in the measured structure from which it began. The calculation leaves out thermal and zero-point expansion."]}, "run_times": {"this_property": ["r²SCAN single point, 2 runs (48 atoms): 6 s (3×3×3 k-mesh) and 17 s (100 k-points) on 16 vCPUs (AMD EPYC).", "r²SCAN single point with band energies, 3 runs (48 atoms, 3×3×3 k-mesh): from 12 s (bands at 54 k-points) to 26 s (bands at 126 k-points) on 16 vCPUs (AMD EPYC), summing to 54 s.", "r²SCAN+SOC single point with band energies (48 atoms, 3×3×3 k-mesh, with a search for the band edges over many further k-points): 17 s on 16 vCPUs (AMD EPYC).", "Together these used 25 vCPU-minutes."]}}